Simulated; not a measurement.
{"formula": "Ba2PoI2", "space_group": "P-3m1", "property": "relaxed structure and formation energy", "method": {"name": "r²SCAN+rVV10", "program": "our DFT code", "known_error": "On layered crystals in our tests, it missed measured formation enthalpies by 0.08 eV per atom and volumes by 1.9% on average."}, "notes": ["A learned potential took the relaxation's first steps, and DFT finished it. No distortion of lower symmetry was looked for, except any that an order of spins or orbitals brings, so the crystal may be unstable against one.", "The values with spin–orbit coupling rest on a further run, with no atom moved. All the others leave it out. In our tests on six compounds, our DFT code and VASP differed by 0.01 eV per atom on average in the coupling's effect on the formation energy.", "The hull is built from a list of measured and predicted phases of these elements, in the same method. Most of those were relaxed by a learned potential and then loosely by DFT, which in a few left the potential's cell as it was.", "Without spin–orbit coupling, which lowers free atoms of Tl, Pb, Bi and Po, the cohesive energy is too high.", "The density takes Po's mass number as 209.", "Our list of phases has no other structure of this formula, so none was compared.", "Nearly all the compounds of Po from which the hull is built are copies of like elements' compounds, so a missing competing phase is likelier than usual.", "Polonium has no stable isotope, so this crystal is radioactive.", "Without spin–orbit coupling, the gap in r²SCAN+rVV10 of a compound of Pb, Bi or Po can be far wider than the real one, as it is in PbTe and Bi₂Te₃.", "With spin–orbit coupling a gap in r²SCAN+rVV10 is usually too narrow, so it needn't be nearer the real one than the gap without."], "structure": {"cell": {"a": 5.159, "c": 10.417}, "sites": [["Ba", "2d", "1/3", "2/3", 0.1953], ["Po", "1a", 0, 0, 0], ["I", "2d", "1/3", "2/3", 0.6412]], "relaxed_in": "r²SCAN+rVV10", "before_relaxation": {"source": "a guess, made by putting other elements into another crystal's structure, with its cell estimated from like compounds, by learned potentials and a fit to DFT's volumes", "space_group": "P-3m1", "cell": {"a": 5.152, "c": 10.829}, "sites": [["Ba", "2d", "1/3", "2/3", 0.1873], ["Po", "1a", 0, 0, 0], ["I", "2d", "1/3", "2/3", 0.652]]}}, "values": {"formation_energy_eV_per_atom": -1.945, "energy_above_hull_meV_per_atom": 58, "cohesive_energy_eV_per_atom": 3.91, "band_gap_eV": 2.74, "gap_is_direct": false, "least_direct_gap_eV": 3.02, "density_g_per_cm3": 5.1, "volume_Å3_per_atom": 48.03, "magnetic_order": "none", "formation_energy_with_spin_orbit_eV_per_atom": -1.895, "band_gap_with_spin_orbit_eV": 2.14, "least_direct_gap_with_spin_orbit_eV": 2.49, "dimensions_of_bonding": 2, "is_polar": false, "nearest_neighbours_Å": {"Ba–I": 3.43, "Ba–Po": 3.61}, "neighbours": {"Ba": "3 I at 3.43 Å and 3 Po at 3.61 Å", "Po": "6 Ba at 3.61 Å [octahedron]", "I": "3 Ba at 3.43 Å"}, "lowest_mixture_of_other_formulas": [{"formula": "BaI2", "space_group": "Pnma", "share_of_atoms": 0.6, "formation_energy_eV_per_atom": -2.096, "structure_is_from": "the Materials Project"}, {"formula": "BaPo", "space_group": "Fm-3m", "share_of_atoms": 0.4, "formation_energy_eV_per_atom": -1.865, "structure_is_by_analogy": true}], "energy_above_that_mixture_meV_per_atom": 58}, "notes_on_the_results": {"notes": ["Through its 3 I, Ba shares corners with 6 Ba (Ba–I–Ba 97°). That count leaves out Po.", "The strongest bonds, judged by their lengths, form layers, and the shortest contact between those is I–I at 4.19 Å.", "The formation energy is relative to bcc Ba, simple cubic Po and solid I₂.", "The relaxed crystal is itself among the listed phases, one built by analogy with a form of Ba₂TeI₂.", "No moments survive from a start with parallel spins.", "The band gap is indirect, from Γ to M. The least direct gap lies at M."]}, "run_times": {"relaxation_and_ground_state": ["The learned potential PET-MAD, first guess at the structure, which DFT may not use (5 atoms): 9 s on 4 vCPUs (AMD EPYC).", "Our DFT code, r²SCAN+rVV10 single point, 2 runs (5 atoms): 20 s (36 k-points) and 36 s (75 k-points, spin-polarised) on 4 vCPUs (Intel Xeon).", "Our DFT code, r²SCAN+rVV10 relaxation (5 atoms, 75 k-points, 20 steps): 4.2 min on 4 vCPUs (Intel Xeon).", "Our DFT code, r²SCAN+rVV10 relaxation (5 atoms, 196 k-points, 2 steps): 11 s on 16 vCPUs (Intel Xeon).", "Our DFT code, r²SCAN+rVV10 single point with band energies, 3 runs (5 atoms, 75 k-points): from 15 s (bands at 11 k-points) to 26 s (bands at 20 k-points) on 4 vCPUs (Intel Xeon), summing to 63 s.", "Our DFT code, r²SCAN+rVV10+SOC single point with band energies (5 atoms, 36 k-points, bands at 9 k-points): 1.8 min on 4 vCPUs (Intel Xeon).", "Our DFT code, r²SCAN+rVV10+SOC single point with band energies (5 atoms, 36 k-points, with a search for the band edges over many further k-points): 2.2 min on 16 vCPUs (Intel Xeon).", "Together these used 70 vCPU-minutes."]}}